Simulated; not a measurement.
{"formula": "La6Co3Cu", "space_group": "P2_1/m", "property": "relaxed structure and formation energy", "method": {"name": "r²SCAN", "program": "dft", "known_error": "On alloys and other crystals with few anions or none in our tests, it missed measured formation enthalpies by 0.05 eV per atom and volumes by 1.5% on average. Its competing phases and elements may have used any of our builds. Put on one zero, their energies agreed within 0.13 meV per atom in nine of ten, but about one magnetic run in fifty ended in another state."}, "notes": ["A learned potential took the relaxation's first steps, and DFT finished it. No distortion of lower symmetry was looked for, except any that an order of spins or orbitals brings, so the crystal may be unstable against one.", "The hull is built from a list of measured and predicted phases of these elements, in the same method. Most of those were relaxed by a learned potential and then loosely by DFT, which in a few left the potential's cell as it was.", "In our tests the cohesive energies of 22 transition metals missed by 0.4 eV per atom on average, and a compound carries its elements' errors in proportion.", "The states at the Fermi level are averaged over about 0.1 eV.", "A label such as La1 counts that element's sites, in the structure's order.", "The formation energy is relative to double hcp La, ferromagnetic fcc Co (lower in r²SCAN than its usual form) and fcc Cu.", "Our list of phases has no other structure of this formula, so none was compared.", "r²SCAN puts the magnetic metals Cr, Fe and Co too low in energy beside many of their compounds, so one that has been made can seem unstable, most of all where that element is among its competing phases. In our tests, the formation energies of CoSb, Co₂P, Zr₂Co, HfCo₂, FeGe, FeSi and Cr₃Si lay about 0.1 to 0.2 eV per atom above measured ones, but those of Pt's alloys with Cr or Fe (CrPt₃, FePt, FePt₃ and Fe₃Pt) lay about as far below."], "values": {"formation_energy_eV_per_atom": 0.04, "energy_above_hull_meV_per_atom": 121, "cohesive_energy_eV_per_atom": 4.13, "band_gap_eV": 0.0, "states_at_fermi_level_per_eV_per_atom": 0.62, "unenhanced_sommerfeld_coefficient_mJ_per_K2_per_mol_of_atoms": 1.46, "density_g_per_cm3": 6.55, "volume_Å3_per_atom": 27.21, "magnetic_order": "none", "dimensions_of_bonding": 3, "is_polar": false, "nearest_neighbours_Å": {"La–Co": 2.61, "La–Cu": 3.11}, "neighbours": {"La1": "2 Co at 2.75 Å (94° apart), 3 Cu (2 at 3.11 and 1 at 3.21 Å) and 10 La at 3.63 to 4.04 Å", "La2": "3 Co (2 at 2.74 and 1 at 2.93 Å), 2 Cu at 3.20 Å and 10 La at 3.63 to 4.02 Å", "La3": "3 Co (2 at 2.79 and 1 at 2.95 Å), 2 Cu at 3.18 Å and 9 La at 3.61 to 4.12 Å", "La4": "4 Co (2 at 2.68, 1 at 3.07 and 1 at 3.09 Å, the nearest two 97° apart) and 9 La at 3.63 to 4.02 Å", "La5": "3 Co (2 at 2.61 and 1 at 2.86 Å) and 10 La at 3.61 to 4.12 Å", "La6": "3 Co (2 at 2.68 and 1 at 2.81 Å) and 8 La at 3.63 to 4.01 Å", "Co1, Co2 and Co3": "6 La at 2.61 to 3.09 Å [octahedron, uneven bonds, angles 82 to 103°]", "Cu": "7 La at 3.11 to 3.21 Å"}, "lowest_mixture_of_other_formulas": [{"formula": "LaCo", "space_group": "P6_3/mmc", "share_of_atoms": 0.467, "formation_energy_eV_per_atom": -0.07, "structure_is_from": "our own calculations"}, {"formula": "La4Co", "space_group": "I4_1/amd", "share_of_atoms": 0.333, "formation_energy_eV_per_atom": -0.05, "structure_is_from": "Alexandria"}, {"formula": "LaCu", "space_group": "Pnma", "share_of_atoms": 0.2, "formation_energy_eV_per_atom": -0.162, "structure_is_from": "the Materials Project"}], "energy_above_that_mixture_meV_per_atom": 121}, "structure": {"cell": {"a": 11.775, "b": 4.012, "c": 12.461, "beta": 112.41}, "sites": [["La", "2e", 0.0486, 0.25, 0.3854], ["La", "2e", 0.2497, 0.25, 0.7861], ["La", "2e", 0.4139, 0.25, 0.5728], ["La", "2e", 0.4298, 0.25, 0.0963], ["La", "2e", 0.741, 0.25, 0.7377], ["La", "2e", 0.9165, 0.25, 0.0706], ["Co", "2e", -0.0031, 0.25, 0.7769], ["Co", "2e", 0.411, 0.25, 0.3353], ["Co", "2e", 0.6712, 0.25, 0.0522], ["Cu", "2e", 0.7949, 0.25, 0.426]], "relaxed_in": "r²SCAN", "before_relaxation": {"source": "a calculated one from the Alexandria database", "space_group": "P2_1/m", "cell": {"a": 11.782, "b": 4.058, "c": 12.476, "beta": 112.37}, "sites": [["La", "2e", 0.0439, 0.25, 0.3872], ["La", "2e", 0.2505, 0.25, 0.7833], ["La", "2e", 0.4128, 0.25, 0.5687], ["La", "2e", 0.4336, 0.25, 0.1029], ["La", "2e", 0.7489, 0.25, 0.7337], ["La", "2e", 0.9078, 0.25, 0.0665], ["Co", "2e", 0.0028, 0.25, 0.7748], ["Co", "2e", 0.4129, 0.25, 0.3387], ["Co", "2e", 0.6673, 0.25, 0.0546], ["Cu", "2e", 0.7931, 0.25, 0.4286]]}}, "notes_on_the_results": {"notes": ["No lower state came from starting with parallel or opposed spins."]}, "run_times": {"relaxation_and_ground_state": ["The learned potential PET-OMat, first guess at the structure, which DFT may not use (20 atoms): 8 s on 4 vCPUs (AMD EPYC).", "r²SCAN single point (20 atoms, 18 k-points, spin-polarised): 2.2 min on 4 vCPUs (Intel Xeon).", "r²SCAN single point, 14 runs (20 atoms): from 13 s (70 k-points, light settings) to 1.9 min (70 k-points, spin-polarised, light settings) on 16 vCPUs, summing to 12 min.", "r²SCAN relaxation (20 atoms, 72 k-points, 6 steps): 91 s on 16 vCPUs (Intel Xeon).", "r²SCAN single point with band energies (20 atoms, 90 k-points, bands at 148 k-points): 70 s on 16 vCPUs (AMD EPYC).", "Together these used 3.9 vCPU-hours."]}}